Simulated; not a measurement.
{"formula": "Cs3LiMg2Br8", "space_group": "P-3m1", "property": "band gap", "method": {"name": "HSE06, without phonons or spin–orbit coupling, but for the values that name the coupling", "program": "dft"}, "structure": {"cell": {"a": 7.584, "c": 9.892}, "sites": [["Cs", "1a", 0, 0, 0], ["Cs", "2d", "1/3", "2/3", 0.3751], ["Li", "1b", 0, 0, 0.5], ["Mg", "2d", "1/3", "2/3", 0.7824], ["Br", "2d", "1/3", "2/3", 0.0281], ["Br", "6i", 0.1612, 0.8388, 0.6764]], "relaxed_in": "r²SCAN+rVV10", "starting_structure": "a calculated one from the Alexandria database"}, "values": {"band_gap_eV": 5.52, "gap_type": "direct", "valence_top_at": "Γ", "conduction_bottom_at": "Γ", "least_direct_gap_eV": 5.52, "band_gap_with_spin_orbit_eV": 5.43}, "ground_state": {"method": "r²SCAN+rVV10", "program": "dft", "energy_above_hull_meV_per_atom": 51, "band_gap_eV": 4.97, "magnetic_order": "none"}, "notes_on_the_results": {"notes": ["The gap with spin–orbit coupling is HSE06's, less the 0.09 eV that the coupling takes from the gap in r²SCAN on this structure."], "on_the_method": {"known_error": "In our tests on ten ionic halides to which it gave 4 to 6 eV, HSE06 was 1.1 to 2.6 eV narrower than the measured band gap."}}, "run_times": {"this_property": ["HSE06 single point with band energies (14 atoms, 18 k-points, bands at 2 k-points): 34 s on 16 vCPUs (Intel Xeon).", "r²SCAN single point, 2 runs (14 atoms): 12 s (18 k-points) and 22 s (100 k-points) on 4 vCPUs (Intel Xeon).", "r²SCAN single point with band energies, 2 runs (14 atoms, 18 k-points): 13 s (bands at 3 k-points) and 23 s (bands at 24 k-points) on 4 vCPUs (Intel Xeon).", "r²SCAN+SOC single point with band energies (14 atoms, 18 k-points, with a search for the band edges over many further k-points): 12 s on 16 vCPUs (Intel Xeon).", "Together these used 17 vCPU-minutes.", "Of these, the runs added for a study of the band edges with spin–orbit coupling (methods run: r²SCAN, r²SCAN+SOC) used 7.9 vCPU-minutes.", "A calculation may also rest on runs that weren't added for it."]}}